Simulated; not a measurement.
{"material": "amorphous Sc₀.₉Al₀.₁O₁.₂₉N₀.₁₄ on 4H-SiC", "family": "amorphous insulators on GaN and silicon carbide", "design": {"channel": "4H-SiC", "host": "Sc", "guest": "Al", "share": 0.1, "nitrogen": 0.1}, "what": "one periodic stack of amorphous Sc₀.₉Al₀.₁O₁.₂₉N₀.₁₄ and 4H-SiC(0001), with two interfaces", "formula": "Al4Sc37C120H24N7O63Si120", "method": "Quenched from the melt with the learned potential PET-MAD, and partly relaxed in r²SCAN with the channel's inner planes held. The barriers use this stack's line-up, HSE06 edges for the channel, and dielectric-dependent PBE0 edges for the vibrating glass. The channel is two mirrored halves, whose backs are capped with hydrogen and face each other across a gap.", "check_against_measurements": {"summary": "Barriers for holes were compared with 18 photoemission values from three groups, mostly of simple oxides on GaN. A change of insulator within one group's values was 0.63 eV off, against 1.03 eV for predicting no change, but among the metal oxides alone it was hardly better than predicting no change. Barriers for electrons failed the same check (1.6 eV off, no better than no change), and oxynitrides, the interface's own dipole and the other properties are unchecked.", "properties": {"barrier for holes": {"bar": "missed, with an error in a change of 0.63 eV, where 0.5 was allowed and predicting no change gives 1.03", "least_change_taken_as_resolved": "0.65 eV"}}, "failed": {"barrier for electrons": "an error in a change of 1.63 eV, against a bar of 0.50 and 1.60 for predicting no change"}}, "known_limit": "Against 12 measured cases on GaN and SiC, ten of this method's conduction edges were within about 0.8 eV, as often high as low. MgO's was about 3 eV too low, and that of an oxide of Al and Ti 1.5 eV too high. So a change in the barrier for electrons between insulators was no better than predicting none.", "caveats": ["By our own rule, a cell is partly crystallised if its cations' strongest Bragg peak is over half a perfect crystal's. Glassy ones have 0.15 to 0.4 of it, and some lie between.", "The hybrid's gaps of these glasses can miss those of real films by about 2 eV either way. Silica's is 9.9 eV against a measured 8.9 (Afanas'ev and Stesmans, 2000), and MgO's barriers on GaN are 2.3 eV for holes and 0.1 for electrons, against a measured 1.2 and 2.8 (Supardan and colleagues, 2019)."], "quench_ps": 13.8, "partly_crystallised": false, "strongest_bragg_peak_of_the_cations": 0.339, "barriers_ev": {"electrons": 0.07, "holes": 1.799}, "r2scan_gap_at_one_k_point_ev": 1.914, "largest_force_left_ev_angstrom": 0.078, "structure_from_learned_potential": {"lattice_angstrom": [[9.228, 5.328, 0.0], [-9.228, 5.328, 0.0], [0.0, 0.0, 43.497]], "sites_fractional": [["Si", 0.9992, 0.5008, 0.6305], ["Si", 0.1649, 0.8335, 0.6288], ["Si", 0.9963, 0.0003, 0.6306], ["Si", 0.167, 0.3339, 0.6314], ["Si", 0.3318, 0.6676, 0.6296], ["Si", 0.3319, 0.1725, 0.6291], ["Si", 0.4999, 0.5031, 0.6301], ["Si", 0.6644, 0.8342, 0.6303], ["Si", 0.4977, 0.0006, 0.6302], ["Si", 0.6645, 0.3348, 0.632], ["Si", 0.835, 0.6707, 0.6307], ["Si", 0.8322, 0.1661, 0.6308], ["C", 0.1652, 0.6662, 0.6152], ["C", 0.3318, 0.0032, 0.6157], ["C", 0.1632, 0.1677, 0.6159], ["C", 0.3316, 0.4999, 0.6159], ["C", 0.4983, 0.8339, 0.6156], ["C", 0.5011, 0.3369, 0.6155], ["C", 0.6664, 0.6685, 0.6161], ["C", 0.8309, 0.0002, 0.6158], ["C", 0.6665, 0.1689, 0.6166], ["C", 0.8321, 0.5007, 0.6167], ["C", 0.9993, 0.836, 0.6153], ["C", 0.0002, 0.3339, 0.6167], ["Si", 0.1662, 0.6663, 0.572], ["Si", 0.3331, 0.0008, 0.5722], ["Si", 0.1657, 0.1668, 0.5723], ["Si", 0.3327, 0.4996, 0.5723], ["Si", 0.4998, 0.8334, 0.5722], ["Si", 0.5006, 0.3341, 0.5723], ["Si", 0.6666, 0.6669, 0.5724], ["Si", 0.8327, 0.9999, 0.5724], ["Si", 0.6669, 0.1674, 0.5728], ["Si", 0.8328, 0.4998, 0.5728], ["Si", 0.9997, 0.8339, 0.5721], ["Si", 0.0002, 0.3334, 0.5727], ["C", 0.1667, 0.5, 0.5578], ["C", 0.3333, 0.8333, 0.5578], ["C", 0.1667, 1.0, 0.5578], ["C", 0.3333, 0.3333, 0.5578], ["C", 0.5, 0.6667, 0.5578], ["C", 0.5, 0.1667, 0.5578], ["C", 0.6667, 0.5, 0.5578], ["C", 0.8333, 0.8333, 0.5578], ["C", 0.6667, 1.0, 0.5578], ["C", 0.8333, 0.3333, 0.5578], ["C", 0.0, 0.6667, 0.5578], ["C", 0.0, 0.1667, 0.5578], ["Si", 0.1667, 0.5, 0.5143], ["Si", 0.3333, 0.8333, 0.5143], ["Si", 0.1667, 1.0, 0.5143], ["Si", 0.3333, 0.3333, 0.5143], ["Si", 0.5, 0.6667, 0.5143], ["Si", 0.5, 0.1667, 0.5143], ["Si", 0.6667, 0.5, 0.5143], ["Si", 0.8333, 0.8333, 0.5143], ["Si", 0.6667, 1.0, 0.5143], ["Si", 0.8333, 0.3333, 0.5143], ["Si", 0.0, 0.6667, 0.5143], ["Si", 0.0, 0.1667, 0.5143], ["C", 0.1667, 0.6667, 0.4998], ["C", 0.3333, 0.0, 0.4998], ["C", 0.1667, 0.1667, 0.4998], ["C", 0.3333, 0.5, 0.4998], ["C", 0.5, 0.8333, 0.4998], ["C", 0.5, 0.3333, 0.4998], ["C", 0.6667, 0.6667, 0.4998], ["C", 0.8333, 0.0, 0.4998], ["C", 0.6667, 0.1667, 0.4998], ["C", 0.8333, 0.5, 0.4998], ["C", 0.0, 0.8333, 0.4998], ["C", 0.0, 0.3333, 0.4998], ["Si", 0.1667, 0.6667, 0.4564], ["Si", 0.3333, 0.0, 0.4564], ["Si", 0.1667, 0.1667, 0.4564], ["Si", 0.3333, 0.5, 0.4564], ["Si", 0.5, 0.8333, 0.4564], ["Si", 0.5, 0.3333, 0.4564], ["Si", 0.6667, 0.6667, 0.4564], ["Si", 0.8333, 0.0, 0.4564], ["Si", 0.6667, 0.1667, 0.4564], ["Si", 0.8333, 0.5, 0.4564], ["Si", 0.0, 0.8333, 0.4564], ["Si", 0.0, 0.3333, 0.4564], ["C", 1.0, 0.5, 0.442], ["C", 0.1667, 0.8333, 0.442], ["C", 0.0, 0.0, 0.442], ["C", 0.1667, 0.3333, 0.442], ["C", 0.3333, 0.6667, 0.442], ["C", 0.3333, 0.1667, 0.442], ["C", 0.5, 0.5, 0.442], ["C", 0.6667, 0.8333, 0.442], ["C", 0.5, 1.0, 0.442], ["C", 0.6667, 0.3333, 0.442], ["C", 0.8333, 0.6667, 0.442], ["C", 0.8333, 0.1667, 0.442], ["Si", 1.0, 0.5, 0.3985], ["Si", 0.1667, 0.8333, 0.3985], ["Si", 0.0, 0.0, 0.3985], ["Si", 0.1667, 0.3333, 0.3985], ["Si", 0.3333, 0.6667, 0.3985], ["Si", 0.3333, 0.1667, 0.3985], ["Si", 0.5, 0.5, 0.3985], ["Si", 0.6667, 0.8333, 0.3985], ["Si", 0.5, 1.0, 0.3985], ["Si", 0.6667, 0.3333, 0.3985], ["Si", 0.8333, 0.6667, 0.3985], ["Si", 0.8333, 0.1667, 0.3985], ["C", 0.1667, 0.6667, 0.384], ["C", 0.3333, 0.0, 0.384], ["C", 0.1667, 0.1667, 0.384], ["C", 0.3333, 0.5, 0.384], ["C", 0.5, 0.8333, 0.384], ["C", 0.5, 0.3333, 0.384], ["C", 0.6667, 0.6667, 0.384], ["C", 0.8333, 0.0, 0.384], ["C", 0.6667, 0.1667, 0.384], ["C", 0.8333, 0.5, 0.384], ["C", 0.0, 0.8333, 0.384], ["C", 0.0, 0.3333, 0.384], ["H", 0.1667, 0.6667, 0.3594], ["H", 0.3333, 0.0, 0.3594], ["H", 0.1667, 0.1667, 0.3594], ["H", 0.3333, 0.5, 0.3594], ["H", 0.5, 0.8333, 0.3594], ["H", 0.5, 0.3333, 0.3594], ["H", 0.6667, 0.6667, 0.3594], ["H", 0.8333, 0.0, 0.3594], ["H", 0.6667, 0.1667, 0.3594], ["H", 0.8333, 0.5, 0.3594], ["H", 0.0, 0.8333, 0.3594], ["H", 0.0, 0.3333, 0.3594], ["Si", 0.0016, 0.5011, 0.9994], ["Si", 0.1694, 0.8364, 0.0006], ["Si", 0.002, 0.002, 0.9995], ["Si", 0.1664, 0.3329, 0.0009], ["Si", 0.3355, 0.6694, 0.9994], ["Si", 0.3358, 0.1704, 0.9984], ["Si", 0.5005, 0.5036, 0.0009], ["Si", 0.6692, 0.8375, 0.9984], ["Si", 0.5008, 0.0032, 0.9984], ["Si", 0.6665, 0.3339, 0.9994], ["Si", 0.8347, 0.6679, 0.0008], ["Si", 0.8352, 0.1683, 0.9991], ["C", 0.1682, 0.6679, 0.0141], ["C", 0.3347, 0.0029, 0.0139], ["C", 0.1688, 0.1685, 0.0147], ["C", 0.3333, 0.5023, 0.0142], ["C", 0.5008, 0.8353, 0.0135], ["C", 0.5017, 0.3365, 0.0142], ["C", 0.6687, 0.6697, 0.0142], ["C", 0.8345, 0.0017, 0.0144], ["C", 0.6675, 0.1686, 0.0138], ["C", 0.8345, 0.5005, 0.0137], ["C", 0.0011, 0.8334, 0.0144], ["C", 0.0009, 0.3356, 0.0142], ["Si", 0.1672, 0.6669, 0.0577], ["Si", 0.3337, 0.0007, 0.0575], ["Si", 0.1671, 0.1669, 0.0577], ["Si", 0.3333, 0.5004, 0.0579], ["Si", 0.5003, 0.8339, 0.0573], ["Si", 0.5002, 0.3335, 0.0576], ["Si", 0.6673, 0.6676, 0.0578], ["Si", 0.8333, 0.0003, 0.0574], ["Si", 0.6665, 0.1667, 0.0574], ["Si", 0.8334, 0.4998, 0.0577], ["Si", 0.0001, 0.8334, 0.0579], ["Si", 0.9998, 0.3334, 0.0577], ["C", 0.1667, 0.5, 0.0722], ["C", 0.3333, 0.8333, 0.0722], ["C", 0.1667, 1.0, 0.0722], ["C", 0.3333, 0.3333, 0.0722], ["C", 0.5, 0.6667, 0.0722], ["C", 0.5, 0.1667, 0.0722], ["C", 0.6667, 0.5, 0.0722], ["C", 0.8333, 0.8333, 0.0722], ["C", 0.6667, 1.0, 0.0722], ["C", 0.8333, 0.3333, 0.0722], ["C", 0.0, 0.6667, 0.0722], ["C", 0.0, 0.1667, 0.0722], ["Si", 0.1667, 0.5, 0.1158], ["Si", 0.3333, 0.8333, 0.1158], ["Si", 0.1667, 1.0, 0.1158], ["Si", 0.3333, 0.3333, 0.1158], ["Si", 0.5, 0.6667, 0.1158], ["Si", 0.5, 0.1667, 0.1158], ["Si", 0.6667, 0.5, 0.1158], ["Si", 0.8333, 0.8333, 0.1158], ["Si", 0.6667, 1.0, 0.1158], ["Si", 0.8333, 0.3333, 0.1158], ["Si", 0.0, 0.6667, 0.1158], ["Si", 0.0, 0.1667, 0.1158], ["C", 0.1667, 0.6667, 0.1303], ["C", 0.3333, 0.0, 0.1303], ["C", 0.1667, 0.1667, 0.1303], ["C", 0.3333, 0.5, 0.1303], ["C", 0.5, 0.8333, 0.1303], ["C", 0.5, 0.3333, 0.1303], ["C", 0.6667, 0.6667, 0.1303], ["C", 0.8333, 0.0, 0.1303], ["C", 0.6667, 0.1667, 0.1303], ["C", 0.8333, 0.5, 0.1303], ["C", 0.0, 0.8333, 0.1303], ["C", 0.0, 0.3333, 0.1303], ["Si", 0.1667, 0.6667, 0.1737], ["Si", 0.3333, 0.0, 0.1737], ["Si", 0.1667, 0.1667, 0.1737], ["Si", 0.3333, 0.5, 0.1737], ["Si", 0.5, 0.8333, 0.1737], ["Si", 0.5, 0.3333, 0.1737], ["Si", 0.6667, 0.6667, 0.1737], ["Si", 0.8333, 0.0, 0.1737], ["Si", 0.6667, 0.1667, 0.1737], ["Si", 0.8333, 0.5, 0.1737], ["Si", 0.0, 0.8333, 0.1737], ["Si", 0.0, 0.3333, 0.1737], ["C", 1.0, 0.5, 0.188], ["C", 0.1667, 0.8333, 0.188], ["C", 0.0, 0.0, 0.188], ["C", 0.1667, 0.3333, 0.188], ["C", 0.3333, 0.6667, 0.188], ["C", 0.3333, 0.1667, 0.188], ["C", 0.5, 0.5, 0.188], ["C", 0.6667, 0.8333, 0.188], ["C", 0.5, 1.0, 0.188], ["C", 0.6667, 0.3333, 0.188], ["C", 0.8333, 0.6667, 0.188], ["C", 0.8333, 0.1667, 0.188], ["Si", 1.0, 0.5, 0.2315], ["Si", 0.1667, 0.8333, 0.2315], ["Si", 0.0, 0.0, 0.2315], ["Si", 0.1667, 0.3333, 0.2315], ["Si", 0.3333, 0.6667, 0.2315], ["Si", 0.3333, 0.1667, 0.2315], ["Si", 0.5, 0.5, 0.2315], ["Si", 0.6667, 0.8333, 0.2315], ["Si", 0.5, 1.0, 0.2315], ["Si", 0.6667, 0.3333, 0.2315], ["Si", 0.8333, 0.6667, 0.2315], ["Si", 0.8333, 0.1667, 0.2315], ["C", 0.1667, 0.6667, 0.246], ["C", 0.3333, 0.0, 0.246], ["C", 0.1667, 0.1667, 0.246], ["C", 0.3333, 0.5, 0.246], ["C", 0.5, 0.8333, 0.246], ["C", 0.5, 0.3333, 0.246], ["C", 0.6667, 0.6667, 0.246], ["C", 0.8333, 0.0, 0.246], ["C", 0.6667, 0.1667, 0.246], ["C", 0.8333, 0.5, 0.246], ["C", 0.0, 0.8333, 0.246], ["C", 0.0, 0.3333, 0.246], ["H", 0.1667, 0.6667, 0.2706], ["H", 0.3333, 0.0, 0.2706], ["H", 0.1667, 0.1667, 0.2706], ["H", 0.3333, 0.5, 0.2706], ["H", 0.5, 0.8333, 0.2706], ["H", 0.5, 0.3333, 0.2706], ["H", 0.6667, 0.6667, 0.2706], ["H", 0.8333, 0.0, 0.2706], ["H", 0.6667, 0.1667, 0.2706], ["H", 0.8333, 0.5, 0.2706], ["H", 0.0, 0.8333, 0.2706], ["H", 0.0, 0.3333, 0.2706], ["O", 0.33, 0.6682, 0.6675], ["Sc", 0.2954, 0.7792, 0.8137], ["O", 0.6587, 0.8328, 0.6682], ["Sc", 0.6265, 0.4439, 0.8131], ["O", 0.4835, 0.7972, 0.7906], ["Sc", 0.777, 0.5187, 0.6995], ["O", 0.4992, 0.8464, 0.9058], ["O", 0.2969, 0.6157, 0.8384], ["O", 0.0092, 0.5097, 0.9612], ["O", 0.6435, 0.7921, 0.8408], ["O", 0.5676, 0.1035, 0.7299], ["O", 0.8021, 0.3941, 0.7342], ["Sc", 0.2436, 0.2861, 0.804], ["O", 0.4206, 0.4193, 0.8384], ["O", 0.9869, 0.9958, 0.6684], ["O", 0.6095, 0.2705, 0.837], ["Sc", 0.1546, 0.4725, 0.9332], ["Sc", 0.1701, 0.6753, 0.6956], ["O", 0.8474, 0.9656, 0.7867], ["O", 0.8278, 0.4723, 0.7969], ["O", 0.3331, 0.6655, 0.9603], ["Sc", 0.0465, 0.8787, 0.6978], ["N", 0.8912, 0.1707, 0.7309], ["O", 0.8225, 0.1347, 0.84], ["O", 0.1436, 0.7526, 0.8471], ["Sc", 0.3734, 0.3605, 0.8828], ["O", 0.3404, 0.4954, 0.9081], ["O", 0.6707, 0.5892, 0.7273], ["Sc", 0.135, 0.5602, 0.868], ["O", 0.05, 0.3642, 0.8952], ["O", 0.9099, 0.9026, 0.7258], ["N", 0.1399, 0.1248, 0.7717], ["O", 0.6554, 0.3363, 0.6702], ["Sc", 0.3063, 0.1065, 0.7528], ["Sc", 0.4888, 0.4536, 0.7513], ["Sc", 0.4935, 0.6894, 0.6976], ["N", 0.4997, 0.0067, 0.9588], ["O", 0.6708, 0.6637, 0.9095], ["Sc", 0.0285, 0.9487, 0.8019], ["O", 0.347, 0.7413, 0.7262], ["Al", 0.9722, 0.1395, 0.7659], ["Sc", 0.6451, 0.4998, 0.9385], ["O", 0.8428, 0.6778, 0.668], ["O", 0.8277, 0.9799, 0.9014], ["O", 0.3562, 0.9907, 0.8982], ["O", 0.0041, 0.498, 0.6687], ["Sc", 0.6793, 0.9661, 0.8145], ["O", 0.5545, 0.3573, 0.9021], ["Sc", 0.8509, 0.8567, 0.9349], ["Sc", 0.5045, 0.6786, 0.9301], ["Sc", 0.8693, 0.3064, 0.8124], ["O", 0.0348, 0.2903, 0.7936], ["O", 0.6617, 0.3411, 0.961], ["Sc", 0.9402, 0.6479, 0.828], ["O", 0.7115, 0.1461, 0.7839], ["O", 0.1487, 0.6344, 0.7831], ["O", 0.9837, 0.8067, 0.9043], ["Al", 0.3467, 0.354, 0.6899], ["O", 0.0897, 0.4964, 0.7263], ["O", 0.9923, 0.6811, 0.7177], ["N", 0.0088, 0.9982, 0.9611], ["O", 0.8348, 0.6611, 0.9612], ["Sc", 0.7751, 0.7675, 0.8691], ["O", 0.3635, 0.4926, 0.7201], ["O", 0.6221, 0.6009, 0.7876], ["O", 0.4503, 0.2808, 0.7858], ["O", 0.488, 0.5052, 0.6682], ["O", 0.3371, 0.1981, 0.6666], ["Sc", 0.4877, 0.909, 0.7508], ["O", 0.8339, 0.1708, 0.9619], ["Sc", 0.9643, 0.5785, 0.7583], ["O", 0.1645, 0.3329, 0.9628], ["O", 0.3538, 0.9676, 0.7815], ["Sc", 0.8759, 0.1715, 0.8834], ["Sc", 0.0154, 0.6842, 0.9358], ["O", 0.4785, 0.9642, 0.84], ["Sc", 0.4943, 0.1713, 0.9327], ["N", 0.6684, 0.837, 0.9591], ["Al", 0.7467, 0.2122, 0.7442], ["Sc", 0.4305, 0.1111, 0.8166], ["Sc", 0.252, 0.5602, 0.7544], ["Sc", 0.4729, 0.6234, 0.8178], ["O", 0.1603, 0.6552, 0.9103], ["O", 0.9616, 0.8601, 0.8446], ["O", 0.7475, 0.5697, 0.8511], ["Sc", 0.7615, 0.7719, 0.7556], ["O", 0.1575, 0.8202, 0.6661], ["O", 0.1762, 0.3336, 0.6707], ["N", 0.3456, 0.1801, 0.9594], ["O", 0.4136, 0.2816, 0.7211], ["O", 0.8438, 0.1643, 0.6686], ["Sc", 0.9982, 0.3281, 0.6963], ["Al", 0.5112, 0.9895, 0.8803], ["Sc", 0.8132, 0.9867, 0.6997], ["O", 0.9521, 0.7534, 0.7841], ["O", 0.5043, 0.5188, 0.9628], ["Sc", 0.7133, 0.3539, 0.874], ["O", 0.2094, 0.158, 0.8927], ["N", 0.6748, 0.1573, 0.8963], ["Sc", 0.1508, 0.9521, 0.8728], ["O", 0.1711, 0.8258, 0.9622], ["O", 0.3417, 0.4739, 0.7818], ["O", 0.9256, 0.4509, 0.8518], ["O", 0.2542, 0.9869, 0.7159], ["Sc", 0.3363, 0.8421, 0.9333], ["Sc", 0.4596, 0.1322, 0.6938], ["Sc", 0.1701, 0.1643, 0.9396], ["O", 0.6329, 0.8445, 0.7307], ["O", 0.2341, 0.0762, 0.8306], ["O", 0.4908, 0.0035, 0.6672], ["Sc", 0.6823, 0.0188, 0.9364]]}, "structure_after_r2scan": {"lattice_angstrom": [[9.228, 5.328, 0.0], [-9.228, 5.328, 0.0], [0.0, 0.0, 43.497]], "sites_fractional": [["Si", 0.9985, 0.4981, 0.6305], ["Si", 0.1647, 0.8309, 0.6287], ["Si", 0.9965, 0.9979, 0.6306], ["Si", 0.1673, 0.3317, 0.6313], ["Si", 0.3318, 0.6655, 0.6294], ["Si", 0.3314, 0.1696, 0.629], ["Si", 0.4996, 0.5006, 0.6299], ["Si", 0.6639, 0.8319, 0.6301], ["Si", 0.4974, 0.9982, 0.63], ["Si", 0.664, 0.3322, 0.6317], ["Si", 0.8346, 0.6682, 0.6307], ["Si", 0.8317, 0.1635, 0.6308], ["C", 0.1648, 0.6638, 0.6153], ["C", 0.3314, 0.0009, 0.6157], ["C", 0.1631, 0.1655, 0.6159], ["C", 0.3317, 0.4982, 0.6159], ["C", 0.4982, 0.8321, 0.6155], ["C", 0.5004, 0.3345, 0.6155], ["C", 0.6665, 0.6664, 0.6162], ["C", 0.8308, 0.9981, 0.6159], ["C", 0.6664, 0.1667, 0.6166], ["C", 0.8319, 0.4986, 0.6168], ["C", 0.9992, 0.8337, 0.6154], ["C", 0.0, 0.3317, 0.6169], ["Si", 0.1661, 0.6658, 0.572], ["Si", 0.3329, 0.0003, 0.5722], ["Si", 0.1656, 0.1664, 0.5723], ["Si", 0.3327, 0.4993, 0.5723], ["Si", 0.4998, 0.8331, 0.5722], ["Si", 0.5006, 0.3338, 0.5722], ["Si", 0.6666, 0.6665, 0.5725], ["Si", 0.8327, 0.9995, 0.5724], ["Si", 0.6668, 0.1669, 0.5727], ["Si", 0.8329, 0.4994, 0.5727], ["Si", 0.9996, 0.8335, 0.5722], ["Si", 0.0003, 0.3329, 0.5727], ["C", 0.1667, 0.5, 0.5578], ["C", 0.3333, 0.8333, 0.5578], ["C", 0.1667, 1.0, 0.5578], ["C", 0.3333, 0.3333, 0.5578], ["C", 0.5, 0.6667, 0.5578], ["C", 0.5, 0.1667, 0.5578], ["C", 0.6667, 0.5, 0.5578], ["C", 0.8333, 0.8333, 0.5578], ["C", 0.6667, 1.0, 0.5578], ["C", 0.8333, 0.3333, 0.5578], ["C", 0.0, 0.6667, 0.5578], ["C", 0.0, 0.1667, 0.5578], ["Si", 0.1667, 0.5, 0.5143], ["Si", 0.3333, 0.8333, 0.5143], ["Si", 0.1667, 1.0, 0.5143], ["Si", 0.3333, 0.3333, 0.5143], ["Si", 0.5, 0.6667, 0.5143], ["Si", 0.5, 0.1667, 0.5143], ["Si", 0.6667, 0.5, 0.5143], ["Si", 0.8333, 0.8333, 0.5143], ["Si", 0.6667, 1.0, 0.5143], ["Si", 0.8333, 0.3333, 0.5143], ["Si", 0.0, 0.6667, 0.5143], ["Si", 0.0, 0.1667, 0.5143], ["C", 0.1667, 0.6667, 0.4998], ["C", 0.3333, 0.0, 0.4998], ["C", 0.1667, 0.1667, 0.4998], ["C", 0.3333, 0.5, 0.4998], ["C", 0.5, 0.8333, 0.4998], ["C", 0.5, 0.3333, 0.4998], ["C", 0.6667, 0.6667, 0.4998], ["C", 0.8333, 0.0, 0.4998], ["C", 0.6667, 0.1667, 0.4998], ["C", 0.8333, 0.5, 0.4998], ["C", 0.0, 0.8333, 0.4998], ["C", 0.0, 0.3333, 0.4998], ["Si", 0.1667, 0.6667, 0.4564], ["Si", 0.3333, 0.0, 0.4564], ["Si", 0.1667, 0.1667, 0.4564], ["Si", 0.3333, 0.5, 0.4564], ["Si", 0.5, 0.8333, 0.4564], ["Si", 0.5, 0.3333, 0.4564], ["Si", 0.6667, 0.6667, 0.4564], ["Si", 0.8333, 0.0, 0.4564], ["Si", 0.6667, 0.1667, 0.4564], ["Si", 0.8333, 0.5, 0.4564], ["Si", 0.0, 0.8333, 0.4564], ["Si", 0.0, 0.3333, 0.4564], ["C", 1.0, 0.5, 0.442], ["C", 0.1667, 0.8333, 0.442], ["C", 0.0, 0.0, 0.442], ["C", 0.1667, 0.3333, 0.442], ["C", 0.3333, 0.6667, 0.442], ["C", 0.3333, 0.1667, 0.442], ["C", 0.5, 0.5, 0.442], ["C", 0.6667, 0.8333, 0.442], ["C", 0.5, 1.0, 0.442], ["C", 0.6667, 0.3333, 0.442], ["C", 0.8333, 0.6667, 0.442], ["C", 0.8333, 0.1667, 0.442], ["Si", 1.0, 0.5, 0.3985], ["Si", 0.1667, 0.8333, 0.3985], ["Si", 0.0, 0.0, 0.3985], ["Si", 0.1667, 0.3333, 0.3985], ["Si", 0.3333, 0.6667, 0.3985], ["Si", 0.3333, 0.1667, 0.3985], ["Si", 0.5, 0.5, 0.3985], ["Si", 0.6667, 0.8333, 0.3985], ["Si", 0.5, 1.0, 0.3985], ["Si", 0.6667, 0.3333, 0.3985], ["Si", 0.8333, 0.6667, 0.3985], ["Si", 0.8333, 0.1667, 0.3985], ["C", 0.1667, 0.6667, 0.384], ["C", 0.3333, 0.0, 0.384], ["C", 0.1667, 0.1667, 0.384], ["C", 0.3333, 0.5, 0.384], ["C", 0.5, 0.8333, 0.384], ["C", 0.5, 0.3333, 0.384], ["C", 0.6667, 0.6667, 0.384], ["C", 0.8333, 0.0, 0.384], ["C", 0.6667, 0.1667, 0.384], ["C", 0.8333, 0.5, 0.384], ["C", 0.0, 0.8333, 0.384], ["C", 0.0, 0.3333, 0.384], ["H", 0.1667, 0.6667, 0.3594], ["H", 0.3333, 0.0, 0.3594], ["H", 0.1667, 0.1667, 0.3594], ["H", 0.3333, 0.5, 0.3594], ["H", 0.5, 0.8333, 0.3594], ["H", 0.5, 0.3333, 0.3594], ["H", 0.6667, 0.6667, 0.3594], ["H", 0.8333, 0.0, 0.3594], ["H", 0.6667, 0.1667, 0.3594], ["H", 0.8333, 0.5, 0.3594], ["H", 0.0, 0.8333, 0.3594], ["H", 0.0, 0.3333, 0.3594], ["Si", 0.0012, 0.4989, 0.9997], ["Si", 0.1691, 0.8341, 0.0007], ["Si", 0.0014, 0.0001, 0.9994], ["Si", 0.1661, 0.3311, 0.0011], ["Si", 0.3351, 0.6669, 0.9996], ["Si", 0.3352, 0.168, 0.9985], ["Si", 0.5003, 0.5015, 0.001], ["Si", 0.6692, 0.8352, 0.9984], ["Si", 0.5004, 0.001, 0.9985], ["Si", 0.6661, 0.3317, 0.9997], ["Si", 0.8345, 0.6657, 0.0009], ["Si", 0.8349, 0.1669, 0.9994], ["C", 0.1682, 0.6662, 0.014], ["C", 0.3342, 0.0008, 0.0139], ["C", 0.1685, 0.1668, 0.0146], ["C", 0.3333, 0.5004, 0.0142], ["C", 0.5007, 0.8335, 0.0135], ["C", 0.5013, 0.3347, 0.0142], ["C", 0.6688, 0.6678, 0.0142], ["C", 0.8345, 0.0005, 0.0143], ["C", 0.6672, 0.1669, 0.0139], ["C", 0.8341, 0.4986, 0.0137], ["C", 0.001, 0.8317, 0.0142], ["C", 0.0007, 0.3338, 0.0143], ["Si", 0.1672, 0.6665, 0.0577], ["Si", 0.3336, 0.0003, 0.0575], ["Si", 0.1669, 0.1664, 0.0577], ["Si", 0.3333, 0.5002, 0.0579], ["Si", 0.5002, 0.8336, 0.0573], ["Si", 0.4999, 0.3332, 0.0576], ["Si", 0.6674, 0.6673, 0.0578], ["Si", 0.8333, 1.0, 0.0574], ["Si", 0.6664, 0.1663, 0.0574], ["Si", 0.8333, 0.4994, 0.0577], ["Si", 0.0, 0.8331, 0.0578], ["Si", 0.9997, 0.3331, 0.0578], ["C", 0.1667, 0.5, 0.0722], ["C", 0.3333, 0.8333, 0.0722], ["C", 0.1667, 1.0, 0.0722], ["C", 0.3333, 0.3333, 0.0722], ["C", 0.5, 0.6667, 0.0722], ["C", 0.5, 0.1667, 0.0722], ["C", 0.6667, 0.5, 0.0722], ["C", 0.8333, 0.8333, 0.0722], ["C", 0.6667, 1.0, 0.0722], ["C", 0.8333, 0.3333, 0.0722], ["C", 0.0, 0.6667, 0.0722], ["C", 0.0, 0.1667, 0.0722], ["Si", 0.1667, 0.5, 0.1158], ["Si", 0.3333, 0.8333, 0.1158], ["Si", 0.1667, 1.0, 0.1158], ["Si", 0.3333, 0.3333, 0.1158], ["Si", 0.5, 0.6667, 0.1158], ["Si", 0.5, 0.1667, 0.1158], ["Si", 0.6667, 0.5, 0.1158], ["Si", 0.8333, 0.8333, 0.1158], ["Si", 0.6667, 1.0, 0.1158], ["Si", 0.8333, 0.3333, 0.1158], ["Si", 0.0, 0.6667, 0.1158], ["Si", 0.0, 0.1667, 0.1158], ["C", 0.1667, 0.6667, 0.1303], ["C", 0.3333, 0.0, 0.1303], ["C", 0.1667, 0.1667, 0.1303], ["C", 0.3333, 0.5, 0.1303], ["C", 0.5, 0.8333, 0.1303], ["C", 0.5, 0.3333, 0.1303], ["C", 0.6667, 0.6667, 0.1303], ["C", 0.8333, 0.0, 0.1303], ["C", 0.6667, 0.1667, 0.1303], ["C", 0.8333, 0.5, 0.1303], ["C", 0.0, 0.8333, 0.1303], ["C", 0.0, 0.3333, 0.1303], ["Si", 0.1667, 0.6667, 0.1737], ["Si", 0.3333, 0.0, 0.1737], ["Si", 0.1667, 0.1667, 0.1737], ["Si", 0.3333, 0.5, 0.1737], ["Si", 0.5, 0.8333, 0.1737], ["Si", 0.5, 0.3333, 0.1737], ["Si", 0.6667, 0.6667, 0.1737], ["Si", 0.8333, 0.0, 0.1737], ["Si", 0.6667, 0.1667, 0.1737], ["Si", 0.8333, 0.5, 0.1737], ["Si", 0.0, 0.8333, 0.1737], ["Si", 0.0, 0.3333, 0.1737], ["C", 1.0, 0.5, 0.188], ["C", 0.1667, 0.8333, 0.188], ["C", 0.0, 0.0, 0.188], ["C", 0.1667, 0.3333, 0.188], ["C", 0.3333, 0.6667, 0.188], ["C", 0.3333, 0.1667, 0.188], ["C", 0.5, 0.5, 0.188], ["C", 0.6667, 0.8333, 0.188], ["C", 0.5, 1.0, 0.188], ["C", 0.6667, 0.3333, 0.188], ["C", 0.8333, 0.6667, 0.188], ["C", 0.8333, 0.1667, 0.188], ["Si", 1.0, 0.5, 0.2315], ["Si", 0.1667, 0.8333, 0.2315], ["Si", 0.0, 0.0, 0.2315], ["Si", 0.1667, 0.3333, 0.2315], ["Si", 0.3333, 0.6667, 0.2315], ["Si", 0.3333, 0.1667, 0.2315], ["Si", 0.5, 0.5, 0.2315], ["Si", 0.6667, 0.8333, 0.2315], ["Si", 0.5, 1.0, 0.2315], ["Si", 0.6667, 0.3333, 0.2315], ["Si", 0.8333, 0.6667, 0.2315], ["Si", 0.8333, 0.1667, 0.2315], ["C", 0.1667, 0.6667, 0.246], ["C", 0.3333, 0.0, 0.246], ["C", 0.1667, 0.1667, 0.246], ["C", 0.3333, 0.5, 0.246], ["C", 0.5, 0.8333, 0.246], ["C", 0.5, 0.3333, 0.246], ["C", 0.6667, 0.6667, 0.246], ["C", 0.8333, 0.0, 0.246], ["C", 0.6667, 0.1667, 0.246], ["C", 0.8333, 0.5, 0.246], ["C", 0.0, 0.8333, 0.246], ["C", 0.0, 0.3333, 0.246], ["H", 0.1667, 0.6667, 0.2706], ["H", 0.3333, 0.0, 0.2706], ["H", 0.1667, 0.1667, 0.2706], ["H", 0.3333, 0.5, 0.2706], ["H", 0.5, 0.8333, 0.2706], ["H", 0.5, 0.3333, 0.2706], ["H", 0.6667, 0.6667, 0.2706], ["H", 0.8333, 0.0, 0.2706], ["H", 0.6667, 0.1667, 0.2706], ["H", 0.8333, 0.5, 0.2706], ["H", 0.0, 0.8333, 0.2706], ["H", 0.0, 0.3333, 0.2706], ["O", 0.3295, 0.6638, 0.6674], ["Sc", 0.2974, 0.7688, 0.8139], ["O", 0.6573, 0.8288, 0.6681], ["Sc", 0.6286, 0.4341, 0.8126], ["O", 0.4846, 0.7863, 0.7905], ["Sc", 0.783, 0.5131, 0.6989], ["O", 0.4983, 0.8401, 0.9059], ["O", 0.2969, 0.6034, 0.8383], ["O", 0.0089, 0.5064, 0.9614], ["O", 0.6464, 0.7806, 0.8405], ["O", 0.5682, 0.0973, 0.73], ["O", 0.8067, 0.3855, 0.7333], ["Sc", 0.2439, 0.2767, 0.8038], ["O", 0.4218, 0.4095, 0.8381], ["O", 0.9874, 0.9914, 0.6685], ["O", 0.6113, 0.2604, 0.8366], ["Sc", 0.1539, 0.4681, 0.9337], ["Sc", 0.1723, 0.6718, 0.6953], ["O", 0.849, 0.9547, 0.7867], ["O", 0.8295, 0.4614, 0.7965], ["O", 0.333, 0.6615, 0.9603], ["Sc", 0.0472, 0.8732, 0.6974], ["N", 0.8938, 0.163, 0.7309], ["O", 0.8234, 0.124, 0.8399], ["O", 0.1451, 0.7418, 0.847], ["Sc", 0.3761, 0.355, 0.8829], ["O", 0.3395, 0.4877, 0.9082], ["O", 0.6761, 0.5786, 0.7278], ["Sc", 0.1362, 0.5518, 0.8683], ["O", 0.0503, 0.3556, 0.8958], ["O", 0.9101, 0.8954, 0.7256], ["N", 0.1425, 0.1141, 0.7713], ["O", 0.6554, 0.3322, 0.67], ["Sc", 0.3104, 0.0976, 0.7526], ["Sc", 0.4907, 0.4452, 0.7511], ["Sc", 0.4921, 0.6846, 0.6969], ["N", 0.4996, 0.0027, 0.9587], ["O", 0.6706, 0.6577, 0.9094], ["Sc", 0.0301, 0.9374, 0.8019], ["O", 0.3496, 0.7368, 0.7261], ["Al", 0.9735, 0.128, 0.7657], ["Sc", 0.6457, 0.4955, 0.9386], ["O", 0.844, 0.6741, 0.6681], ["O", 0.8296, 0.9737, 0.901], ["O", 0.3552, 0.9835, 0.8979], ["O", 0.0024, 0.4942, 0.669], ["Sc", 0.6812, 0.955, 0.8146], ["O", 0.5563, 0.3516, 0.9019], ["Sc", 0.8516, 0.8521, 0.9349], ["Sc", 0.5041, 0.6733, 0.9303], ["Sc", 0.8699, 0.2945, 0.8122], ["O", 0.036, 0.2758, 0.7943], ["O", 0.6589, 0.3361, 0.9612], ["Sc", 0.9418, 0.637, 0.8279], ["O", 0.7136, 0.135, 0.7834], ["O", 0.1506, 0.6255, 0.783], ["O", 0.9834, 0.8003, 0.9042], ["Al", 0.3477, 0.3491, 0.6895], ["O", 0.0942, 0.4913, 0.7259], ["O", 0.9955, 0.6763, 0.7179], ["N", 0.0082, 0.9964, 0.9608], ["O", 0.8351, 0.6583, 0.9612], ["Sc", 0.7779, 0.7577, 0.8692], ["O", 0.3666, 0.4878, 0.72], ["O", 0.6233, 0.5914, 0.7875], ["O", 0.4526, 0.2715, 0.7854], ["O", 0.4883, 0.5007, 0.6681], ["O", 0.3366, 0.1926, 0.6666], ["Sc", 0.4919, 0.9028, 0.7511], ["O", 0.8328, 0.1679, 0.9621], ["Sc", 0.9668, 0.5708, 0.7581], ["O", 0.1642, 0.3293, 0.963], ["O", 0.3575, 0.9587, 0.7814], ["Sc", 0.8759, 0.1636, 0.8833], ["Sc", 0.0155, 0.6786, 0.9362], ["O", 0.4787, 0.9541, 0.84], ["Sc", 0.4915, 0.1672, 0.933], ["N", 0.6687, 0.8331, 0.9589], ["Al", 0.7485, 0.204, 0.7439], ["Sc", 0.431, 0.1009, 0.8165], ["Sc", 0.2556, 0.5544, 0.754], ["Sc", 0.4743, 0.613, 0.8177], ["O", 0.159, 0.6485, 0.9104], ["O", 0.9639, 0.8487, 0.8444], ["O", 0.7487, 0.5592, 0.851], ["Sc", 0.7626, 0.7633, 0.7552], ["O", 0.1575, 0.8157, 0.666], ["O", 0.1769, 0.3305, 0.6708], ["N", 0.3423, 0.1747, 0.9592], ["O", 0.4118, 0.2741, 0.7209], ["O", 0.843, 0.1604, 0.6687], ["Sc", 0.9975, 0.3228, 0.696], ["Al", 0.5103, 0.982, 0.8803], ["Sc", 0.8145, 0.9801, 0.6991], ["O", 0.9536, 0.7423, 0.7842], ["O", 0.5052, 0.5153, 0.9627], ["Sc", 0.714, 0.3457, 0.8736], ["O", 0.2119, 0.1525, 0.8926], ["N", 0.675, 0.1494, 0.896], ["Sc", 0.1525, 0.9456, 0.8731], ["O", 0.1709, 0.822, 0.962], ["O", 0.3422, 0.464, 0.7814], ["O", 0.9269, 0.4408, 0.8517], ["O", 0.2559, 0.9798, 0.7155], ["Sc", 0.336, 0.8369, 0.9334], ["Sc", 0.4624, 0.1289, 0.6934], ["Sc", 0.1683, 0.1621, 0.9392], ["O", 0.6337, 0.8349, 0.7306], ["O", 0.2347, 0.0661, 0.8306], ["O", 0.4903, 0.9991, 0.667], ["Sc", 0.6829, 0.0164, 0.9367]]}, "definitions": "The barrier for holes is the channel's valence edge less the insulator's, and that for electrons is the insulator's conduction edge less the channel's. By our own rule, the glass's valence edge passes over one filled level for every 20 anions, which in oxides usually puts it 0.2 to 0.7 eV under the highest, and with nitrogen can put it further. Its conduction edge passes over up to as many empty levels that are spread over fewer than ten atoms.", "run_times": ["r²SCAN and HSE06 on the channel's crystal (8 atoms): 8 s on 16 vCPUs (Intel Xeon).", "melt, quench and vibrations of the glass with PET-MAD, 6 runs (107 atoms): 1,516 to 3,002 s each on 4 vCPUs (AMD EPYC, Intel Xeon).", "r²SCAN relaxation of the glass in the DFT code, 6 runs (107 atoms): 101 to 577 s each on 16 vCPUs (AMD EPYC, Intel Xeon).", "levels of the glass in the DFT code, once with HSE06 and twice with dielectric-dependent PBE0, 6 runs (107 atoms): 241 to 368 s each on 16 vCPUs (AMD EPYC).", "melt and quench of the insulator on the channel with PET-MAD, 10 runs (279 atoms): 813 to 1,765 s each on 16 vCPUs (AMD EPYC, Intel Xeon).", "r²SCAN relaxation of the stack in the DFT code, 10 runs (375 atoms): 163 to 303 s each on 16 vCPUs (AMD EPYC, Intel Xeon)."]}